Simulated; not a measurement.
{"series": "Cr adatoms on faces of Co", "what_changes": "the face", "about": "These values are gathered from the members' own records, and the series may have further members that aren't given here. A pair of members is compared in the methods that have both. The methods disagree on it if two put it in opposite orders, each by more than any stated margin, and it's otherwise too close to tell if one is within that margin. Signs are counted likewise. A percentage is null where the mean size is within the margin. Agreement between methods doesn't show that they're right.", "quantities": [{"quantity": "barrier for hopping, in the easiest direction, in eV", "methods_and_checks": ["Plane-wave PAW in the DFT code. Sites and paths were searched on a learned potential that was corrected to each member's first method, and were converged in every semilocal one, while any hybrid's values are single points. A barrier for hopping is the highest saddle on the lowest route that was found from the adatom's lowest site to a copy of it, less that site's energy. On flat faces, mostly of metals, r²SCAN+rVV10's barriers have a median error of 26% against 87 measurements, which misses our mark of 20%."], "members": [{"member": "Co(0001)", "note": "Its own record lists a doubt.", "RPBE": 0.087, "r²SCAN+rVV10": 0.068}, {"member": "Co(10-10)", "RPBE": 0.091, "r²SCAN+rVV10": 0.045}, {"member": "fcc Co(100)", "note": "Its own record lists a doubt.", "RPBE": 0.27, "r²SCAN+rVV10": 0.18}, {"member": "fcc Co(111)", "note": "Its own record lists a doubt.", "RPBE": 0.088, "r²SCAN+rVV10": 0.056}], "agreement": {"margin": 0.02, "r²SCAN+rVV10 against RPBE": {"on_each_member's_sign": {"agree": 4, "disagree": 0}, "on_each_pair's_order": {"agree": 3, "disagree": 0, "too_close_to_tell": 3}, "mean_difference": -0.0467, "mean_absolute_difference_as_percent_of_the_mean_size": 34.9, "mean_absolute_difference_in_changes_between_members_as_percent_of_their_mean_size": 41.1}}}, {"quantity": "adsorption energy, in eV", "methods_and_checks": ["Plane-wave PAW in the DFT code. Sites and paths were searched on a learned potential that was corrected to each member's first method, and were converged in every semilocal one, while any hybrid's values are single points. An adsorption energy is from the clean slab and the free atom, and is negative where the atom binds. Against 26 measured adsorption energies of metal atoms, nearly all on metals, r²SCAN+rVV10's median error is 26% (0.53 eV; always guessing the measured median gives 15%), and it binds too strongly in 21. That misses our mark of 10%."], "members": [{"member": "Co(0001)", "note": "Its own record lists a doubt.", "RPBE": -2.384, "r²SCAN+rVV10": -2.789}, {"member": "Co(10-10)", "RPBE": -2.79, "r²SCAN+rVV10": -3.054}, {"member": "fcc Co(100)", "note": "Its own record lists a doubt.", "RPBE": -2.496, "r²SCAN+rVV10": -2.522}, {"member": "fcc Co(111)", "note": "Its own record lists a doubt.", "RPBE": -2.432, "r²SCAN+rVV10": -2.826}], "agreement": {"margin": 0.02, "r²SCAN+rVV10 against RPBE": {"on_each_member's_sign": {"agree": 4, "disagree": 0}, "on_each_pair's_order": {"agree": 4, "disagree": 2}, "mean_difference": -0.272, "mean_absolute_difference_as_percent_of_the_mean_size": 10.8, "mean_absolute_difference_in_changes_between_members_as_percent_of_their_mean_size": 98.8}}}]}